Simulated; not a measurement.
{"property": "core-level binding energies and their shifts (XPS)", "surface": "bare monoclinic HfO₂(-111)", "species": "AlCl3 (aluminium trichloride), adsorbed whole. Its Al is bonded to 1 O of the surface; 2 of its Cl are each bonded to 1 Hf of the surface.", "structure_from": "r²SCAN+rVV10 in our DFT code relaxed it, after a search with a learned potential. It's the lowest structure found in which the adsorbate stays whole, and its reactions, which may lead lower, weren't searched for. In that functional it lies at -3.60 eV from the clean slab and the free adsorbate.", "series": ["Core levels after adsorption of the methylaluminium chlorides on bare monoclinic HfO₂(-111), changing the number of Cl", "Core levels after adsorption of compounds of Al on bare monoclinic HfO₂(-111), changing the ligands", "Core levels after adsorption of the compounds MCl3 on bare monoclinic HfO₂(-111), changing the central atom M", "Core levels after adsorption of AlCl3 on bare oxides, changing the oxide", "Core levels after adsorption of AlCl3 on bare HfO₂, changing its form and face", "Core levels after adsorption of AlCl3 on monoclinic HfO₂(-111), changing how the surface is ended"], "slab": "The slab was cut from the bulk crystal, with 3 trilayers, of which the lowest is held. Its back is bare and relaxed. Here its cell has 72 O, 36 Hf, Al and 3 Cl in all, on 1.31 nm², which makes 0.76 of the added species per nm².", "definition": "A binding energy is the energy that takes one electron out of that atom's core shell, with the other electrons relaxed and the nuclei held, as in the main line of an X-ray photoelectron spectrum (XPS). It counts from the clean face's vacuum level, with the substrate's own lines held where they are on the clean face, as spectra are aligned in practice. A measured spectrum counts from the sample's Fermi level, and so lies several eV lower, so it's the distances between the lines here, the substrate's included, that compare with one. A shift is this line less the other, so that a positive one is a higher binding energy. Its initial-state part is the change in the depth of the shell's Kohn–Sham level without a hole, and its final-state part is the rest, which is negative where the hole is better screened. Satellites, multiplets and vibrations are left out.", "method": "Plane-wave PAW DFT in VASP 6.6.1, in r²SCAN, HSE06 and PBEsol, all on that one structure, with a cutoff of 450 eV, real-space projectors, Gaussian smearing of 0.05 eV, the Γ point, and the Coulomb kernel cut off across the vacuum. The PAW files are O, Hf_sv_GW, Al_GW and Cl_GW. Each energy is the difference of two self-consistent total energies, with and without the hole (ΔSCF). The hole is spherical and has no spin, and the rest of the core is frozen. The runs have no spin. The electron leaves the slab. Our own classical correction turns the thin slab, with a hole in every cell, into a thick solid with one hole. It treats the hole as a charge in a layered dielectric (after Komsa and Pasquarello, Phys. Rev. Lett. 110, 095505, 2013), whose permittivity is the slab's own answer to a field in r²SCAN. With a hole the bands' fillings are held, with few or no empty bands, so VASP's warnings of too few bands and of their order are expected. The energy is minimised until a step gains under 3 meV, or for at most 16 steps (twice, if those still gain over 30), in PBEsol from the ground state's orbitals, and then in each other functional from the last one's. That aims at the state which grows out of the ground state, though where the hole pulls an empty level down, electrons can drift into it. Charges are Bader's, from critic2, and count the hole's own. They're only a rough guide to a shift, since a hole makes its atom's basin swell, and the border between two atoms of one element moves easily. So a species' gain of Bader electrons overstates what the hole draws from the slab, most of all where its atom is bonded to the surface. A bond here is a distance within about 0.4 Å of the sum of two covalent radii.", "scale": "The calculation gives only differences, so each functional is made to match one measured line of each element, which no shift depends on: Al 2p3/2 at 72.7 eV from the Fermi level in aluminium (as given by Preobrajenski et al., 2021), with HSE06 made to match r²SCAN on AlCl3 gas instead; Cl 2p3/2 at 207.39 eV in HCl gas (as given by Beach, 1985); Hf 4f7/2 at 14.2 eV from the Fermi level in hafnium (as given by the X-Ray Data Booklet), with HSE06 made to match r²SCAN on HfCl4 gas instead; O 1s at 539.9 eV in H2O gas (as given by Ozaki et al., 2016). ", "known_errors": "Our lab check was on OH, water and small molecules on oxides, half of them on TiO₂. r²SCAN missed 14 measured shifts between two lines of one element in one sample by 0.30 eV on average, or 11% of their mean size (HSE06 by 0.31 eV and PBEsol by 0.29 eV), and by 1.1 at most, and had the right sign in 14 of the 14 of 0.2 eV or more. It missed 4 distances between lines of unlike elements by 0.34 eV on average, or 0.16% (HSE06 by 0.26 eV and PBEsol by 0.53 eV), and by 0.5 at most. That met our own marks. It had no case like this one, with such a species on this sort of substrate, so these values' errors may be larger. A transition metal's own line in a compound is less sure: r²SCAN missed 6 measured shifts of Ti, Cr, Fe and Co between gases by 0.45 eV on average, or 18% (HSE06 by 0.30 eV). The scale of Al and Hf is set in a metallic crystal, and carries over to other materials less well. On such scales r²SCAN's binding energies of gases were off from measurements by -0.1 to +0.1 eV for Sn, -1.2 to -0.3 eV for Ti, -1.1 to -0.3 eV for Cr, +0.3 to +0.4 eV for Fe and +0.2 to +0.9 eV for Co (at most 0.3%), and no other element was tested. A distance between such a line and another element's has that error too, and shifts between like compounds should be surer. On the molecules by which we chose the PAW files, r²SCAN's shifts differed on average from those of all-electron PySCF, whose whole core relaxes, by 0.15 eV for Al (6%; 6 molecules; 0.09 eV in the final-state part alone), 0.09 eV for Cl (3%; 7 molecules; 0.03 eV in the final-state part alone), 0.04 eV for Hf (2%; 3 molecules; 0.25 eV in the final-state part alone) and 0.03 eV for O (2%; 8 molecules; 0.05 eV in the final-state part alone). In tests on a few insulators and semiconductors, a line moved by 0.03 eV on average and 0.16 at most with the holes twice as far apart, at the same coverage (21 holes, in PBEsol); by 0.03 eV on average and 0.10 at most with a thicker slab (9 holes, in PBEsol); by 0.01 eV on average and 0.08 at most with a finer k-mesh (15 holes, in PBEsol); by 0.03 eV on average and 0.13 at most with a cutoff of 600 eV and exact projectors (9 holes, in r²SCAN). Between our thin slabs of one compound, the distance of the substrate's own lines from each other varies by up to about 0.4 eV (0.7 in SrTiO₃). No shift of a surface species from a free molecule was checked against measurements, and such a one also has the error of the face's vacuum level. The lines are for this coverage, and include the field of the species in the other cells. In three PBEsol tests outside metals, a quarter of the coverage moved a line by 0.14 to 0.37 eV, or 14 to 27% of the species' change to the vacuum level. A line also depends on its structure: bonds 0.02 Å shorter moved one molecule's Hf 4f by 0.22 eV.", "substrate": {"about": "Its own lines are of a hole on one atom near the clean slab's middle, which is only 4 Å under its outermost atoms, moved by their initial-state shifts to the mean of that element's atoms there.", "binding_energy_eV": {"Hf 4f7/2": {"r²SCAN": 21.57, "HSE06": 21.54, "PBEsol": 21.24}, "O 1s": {"r²SCAN": 535.48, "HSE06": 535.48, "PBEsol": 535.65}}, "standard_deviation_of_those_atoms'_levels_in_r²SCAN_eV": {"Hf": 0.1, "O": 0.33}, "electronic_permittivity_in_the_slab's_middle_in_r²SCAN": 4.5, "change_of_the_vacuum_level_from_the_clean_face's_in_r²SCAN_eV": 0.71}, "lines": [{"line": "Al 2p3/2", "atom": "Al1", "which_is": "Al in AlCl3, bonded to 3 Cl, and to O of the surface", "atoms_like_it_with_itself": 1, "bond_lengths_ang": {"Cl": [2.09, 2.2, 2.21], "surface O": [1.74]}, "height_over_the_clean_face's_outermost_heavy_atom_ang": 1.6, "binding_energy_eV": {"r²SCAN": 79.94, "HSE06": 79.91, "PBEsol": 79.7}, "shifts": [{"from": "free AlCl3's Al bonded to 3 Cl", "eV": {"r²SCAN": -2.7, "HSE06": -2.73, "PBEsol": -2.7}, "initial-state_part_in_r²SCAN_eV": -1.44, "final-state_part_in_r²SCAN_eV": -1.26}], "in_r²SCAN": {"bader_charge_without_and_with_the_hole_e": [2.41, 2.65], "species'_gain_of_bader_electrons_with_the_hole": 0.23, "correction_for_the_hole's_images_already_included_eV": 2.65}}, {"line": "Cl 2p3/2", "atom": "Cl2", "which_is": "Cl in AlCl3, bonded to Al, and to Hf of the surface", "atoms_like_it_with_itself": 2, "bond_lengths_ang": {"Al": [2.2], "surface Hf": [2.75]}, "height_over_the_clean_face's_outermost_heavy_atom_ang": 1.8, "binding_energy_eV": {"r²SCAN": 204.55, "HSE06": 204.55, "PBEsol": 204.55}, "shifts": [{"from": "free AlCl3's Cl bonded to Al", "eV": {"r²SCAN": -1.88, "HSE06": -1.88, "PBEsol": -1.89}, "initial-state_part_in_r²SCAN_eV": -0.47, "final-state_part_in_r²SCAN_eV": -1.41}], "in_r²SCAN": {"bader_charge_without_and_with_the_hole_e": [-0.77, 0.0], "species'_gain_of_bader_electrons_with_the_hole": 0.16, "correction_for_the_hole's_images_already_included_eV": 2.63}}, {"line": "Cl 2p3/2", "atom": "Cl3", "which_is": "Cl in AlCl3, bonded to Al", "atoms_like_it_with_itself": 1, "bond_lengths_ang": {"Al": [2.09]}, "height_over_the_clean_face's_outermost_heavy_atom_ang": 3.1, "binding_energy_eV": {"r²SCAN": 204.19, "HSE06": 204.19, "PBEsol": 204.21}, "shifts": [{"from": "free AlCl3's Cl bonded to Al", "eV": {"r²SCAN": -2.24, "HSE06": -2.24, "PBEsol": -2.23}, "initial-state_part_in_r²SCAN_eV": -1.28, "final-state_part_in_r²SCAN_eV": -0.96}], "in_r²SCAN": {"bader_charge_without_and_with_the_hole_e": [-0.81, 0.04], "species'_gain_of_bader_electrons_with_the_hole": 0.11, "correction_for_the_hole's_images_already_included_eV": 2.87}}, {"line": "Hf 4f7/2", "atom": "Hf4", "which_is": "surface Hf bonded to 6 O, and to Cl of the species", "atoms_like_it_with_itself": 2, "bond_lengths_ang": {"O": [2.07, 2.08, 2.11, 2.16, 2.19, 2.26], "species Cl": [2.77]}, "height_over_the_clean_face's_outermost_heavy_atom_ang": -1.1, "binding_energy_eV": {"r²SCAN": 21.77, "HSE06": 21.76, "PBEsol": 21.42}, "shifts": [{"from": "the substrate's own line", "eV": {"r²SCAN": 0.2, "HSE06": 0.22, "PBEsol": 0.18}, "initial-state_part_in_r²SCAN_eV": 0.15, "final-state_part_in_r²SCAN_eV": 0.05}], "in_r²SCAN": {"bader_charge_without_and_with_the_hole_e": [2.64, 2.77], "correction_for_the_hole's_images_already_included_eV": 2.26}}, {"line": "O 1s", "atom": "O5", "which_is": "surface O bonded to 2 Hf, and to Al of the species", "atoms_like_it_with_itself": 1, "bond_lengths_ang": {"Hf": [2.08, 2.16], "species Al": [1.74]}, "height_over_the_clean_face's_outermost_heavy_atom_ang": 0.0, "binding_energy_eV": {"r²SCAN": 535.59, "HSE06": 535.58, "PBEsol": 535.71}, "shifts": [{"from": "the substrate's own line", "eV": {"r²SCAN": 0.11, "HSE06": 0.09, "PBEsol": 0.06}, "initial-state_part_in_r²SCAN_eV": -0.41, "final-state_part_in_r²SCAN_eV": 0.52}], "in_r²SCAN": {"bader_charge_without_and_with_the_hole_e": [-1.45, -0.85], "correction_for_the_hole's_images_already_included_eV": 2.41}}], "agreement_of_the_functionals": {"shifts_whose_sign_they_agree_on": 4, "shifts_whose_sign_they_disagree_on": 0, "other_shifts_within_0.1_eV_of_zero_in_one_or_more": 1, "their_mean_span": "0.03 eV, or 2% of the shifts' mean size"}, "clean_face's_top_atoms'_binding_energies_in_r²SCAN_eV": ["O bonded to 2 Hf, 0.0 Å deep: 534.35", "Hf bonded to 6 O, 1.4 Å deep: 21.67", "O bonded to 3 Hf, 0.5 Å deep: 535.17", "Hf bonded to 7 O, 1.4 Å deep: 21.33", "O bonded to 4 Hf, 2.2 Å deep: 535.37", "O bonded to 3 Hf, 1.0 Å deep: 535.04", "O bonded to 3 Hf, 2.5 Å deep: 535.28"], "structure": {"about": "In Å, with z along the outward normal. The atoms with lines are numbered, and the rest of the species and the slab's nearest atoms follow.", "cell_ang": [[11.87, 0.0, 0.0], [-4.945, 11.033, 0.0], [0.0, 0.0, 22.0]], "atoms": ["Al1 0.00 0.00 0.00", "Cl2 -1.59 1.50 0.21", "Cl3 1.47 0.04 1.49", "Hf4 -1.66 -2.37 -2.69", "O5 0.50 0.54 -1.57", "Cl -0.89 -2.02 -0.05", "O -1.62 -2.73 -4.72", "Hf 1.62 -0.19 -3.16", "O -2.86 -3.95 -2.06", "O 0.37 -1.80 -2.91", "O -0.41 -4.13 -2.56", "Hf -1.13 1.61 -2.50", "O -2.23 -0.30 -2.26", "O -3.71 -1.93 -3.53", "O -0.10 0.83 -4.07", "O 0.24 3.20 -2.50", "O 3.40 -0.25 -2.08", "O 2.57 1.75 -3.56", "O -2.20 3.48 -2.12", "Hf -4.70 -3.82 -3.04", "Hf 1.48 -3.60 -3.07", "Hf -3.34 -1.85 -5.62", "Hf -1.71 -5.79 -2.51", "Hf -4.13 0.08 -3.06"]}, "run_times": ["the ground state of a slab in VASP, in PBEsol and then r²SCAN and then HSE06, with its answer to a field (112 atoms): 2,663 s on 16 vCPUs (AMD EPYC).", "a core hole of a slab in VASP, in PBEsol and then r²SCAN and then HSE06, 5 runs (112 atoms): 1,438 to 2,857 s each on 16 vCPUs (AMD EPYC)."]}